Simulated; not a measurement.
{"formula": "C11H16Cl2CuN4", "space_group": "P-1", "property": "Bader charges", "method": {"name": "r²SCAN+rVV10, with Bader's analysis of the density", "program": "our DFT code", "known_error": "In our tests on over 100 crystals, our DFT code's and VASP's mean charges of an element differed by 0.01 e in the median, and by about 0.3 e at most, in perchlorates, where our DFT code's match a calculation with all the electrons."}, "notes": ["Sites are numbered by element in the order of the structure's list, and are given only where an element's atoms differ by 0.05 e or more.", "A Bader charge is not an oxidation state: in a salt it's usually smaller, and in an alloy it also counts how the atoms share the space.", "Our own script averages the atoms' charges, and gives any maximum of the density on a bond between two like atoms of a non-metal or metalloid to those atoms.", "The remaining notes are on the crystal's structure and ground state.", "r²SCAN binds monovalent Cu in halides too weakly against divalent Cu and the metal, by 0.3 to 0.5 eV for each Cu atom in our tests against measurement. So it makes the real CuCl, CuBr and CuI unstable, and halides with less Cu too stable.", "Without a U, the gap in r²SCAN+rVV10 of a compound with moments on an open d shell can be several times too narrow.", "r²SCAN+rVV10 can choose the wrong magnetic order, or give one to a crystal that really has none."], "caution": "The crystal's structure or ground state is in some doubt; see the notes after the results.", "values": {"mean_charges_e": {"N": -0.83, "H": 0.11, "Cu": 1.06, "C": 0.17, "Cl": -0.65}, "charges_of_unlike_sites_e": {"N1": -0.78, "N2": -0.87, "N3": -0.79, "N4": -0.88, "H1": 0.06, "H2": 0.06, "H3": 0.06, "H4": 0.03, "H5": 0.04, "H6": 0.03, "H7": 0.04, "H8": 0.51, "H9": 0.07, "H10": 0.05, "H11": 0.03, "H12": 0.06, "H13": 0.07, "H14": 0.02, "H15": 0.05, "H16": 0.51, "C1": -0.02, "C2": 0.49, "C3": -0.01, "C4": 0.49, "C5": 0.0, "C6": 0.05, "C7": 0.0, "C8": 0.44, "C9": -0.01, "C10": 0.45, "C11": -0.01}, "mean_basin_volumes_Å3": {"N": 11.5, "H": 6.0, "Cu": 12.1, "C": 9.4, "Cl": 29.3}}, "structure": {"cell": {"a": 8.645, "b": 8.741, "c": 9.554, "alpha": 80.71, "beta": 63.15, "gamma": 86.55}, "sites": [["N", "2i", 0.0609, 0.1352, 0.1824], ["N", "2i", 0.2248, 0.1422, 0.1615], ["N", "2i", 0.2397, 0.7163, 0.6392], ["N", "2i", 0.4008, 0.7137, 0.628], ["H", "2i", -0.004, 0.4108, 0.7017], ["H", "2i", 0.0381, 0.3924, 0.3576], ["H", "2i", 0.0681, 0.823, 0.0979], ["H", "2i", 0.0946, 0.4615, 0.156], ["H", "2i", 0.1605, 0.6908, 0.9606], ["H", "2i", 0.1895, 0.8925, 0.8934], ["H", "2i", 0.2159, 0.2528, 0.7139], ["H", "2i", 0.2559, 0.0971, 0.2512], ["H", "2i", 0.2861, 0.3742, 0.4212], ["H", "2i", 0.3385, 0.5745, 0.3571], ["H", "2i", 0.3856, 0.4474, 0.2173], ["H", "2i", 0.4271, 0.2562, 0.6925], ["H", "2i", 0.4017, 0.8095, 0.1614], ["H", "2i", 0.4388, 0.6723, 0.033], ["H", "2i", 0.4392, 0.8716, 0.9628], ["H", "2i", 0.4725, 0.8138, 0.5924], ["Cu", "2i", 0.1313, 0.9169, 0.6031], ["C", "2i", 0.0006, 0.5294, 0.7218], ["C", "2i", 0.0634, 0.1919, 0.0425], ["C", "2i", 0.0971, 0.8031, 0.9786], ["C", "2i", 0.1773, 0.5706, 0.6943], ["C", "2i", 0.2342, 0.236, 0.9302], ["C", "2i", 0.2971, 0.3004, 0.758], ["C", "2i", 0.3035, 0.4738, 0.716], ["C", "2i", 0.3343, 0.2006, 0.0114], ["C", "2i", 0.3823, 0.4581, 0.3312], ["C", "2i", 0.4448, 0.5711, 0.6731], ["C", "2i", 0.4764, 0.7874, 0.0394], ["Cl", "2i", 0.01, 0.1571, 0.5775], ["Cl", "2i", 0.3873, 0.9965, 0.3867]], "relaxed_in": "r²SCAN+rVV10", "starting_structure": "a measured one from the Crystallography Open Database"}, "ground_state": {"method": "r²SCAN+rVV10", "program": "our DFT code", "energy_above_hull_meV_per_atom": 184, "magnetic_order": "antiferromagnetic", "kind_of_order_is_decided_in_this_method": false}, "notes_on_the_results": {"notes": ["The remaining notes are on the crystal's structure and ground state.", "The magnetic order is undecided, since the lowest states are too close to rank with confidence.", "The gap depends on the order: in r²SCAN+rVV10 and on the same k-points, another state, with a net moment of 1.0 μB per formula unit, has a gap that is 0.10 eV narrower."]}, "run_times": {"this_property": ["Our DFT code, r²SCAN+rVV10 single point with Bader charges (68 atoms, 72 k-points, spin-polarised): 3.6 min on 16 vCPUs (AMD EPYC)."]}}